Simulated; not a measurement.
{"formula": "Ba6RhAg3", "space_group": "P2_1/c", "property": "Bader charges", "method": {"name": "r²SCAN, with Bader's analysis of the density", "program": "our DFT code", "known_error": "In our tests on over 100 crystals, our DFT code's and VASP's mean charges of an element differed by 0.01 e in the median, and by about 0.3 e at most, in perchlorates, where our DFT code's match a calculation with all the electrons."}, "notes": ["Sites are numbered by element in the order of the structure's list, and are given only where an element's atoms differ by 0.05 e or more.", "A Bader charge is not an oxidation state: in a salt it's usually smaller, and in an alloy it also counts how the atoms share the space.", "Our own script averages the atoms' charges, and gives any maximum of the density on a bond between two like atoms of a non-metal or metalloid to those atoms."], "caution": "Some of these results are doubtful; see the notes after them.", "values": {"mean_charges_e": null}, "structure": {"cell": {"a": 8.014, "b": 8.856, "c": 13.939, "beta": 122.34}, "sites": [["Ba", "4e", 0.0947, 0.0454, 0.2391], ["Ba", "4e", 0.2299, 0.6976, 0.0708], ["Ba", "4e", 0.3735, 0.1688, 0.0619], ["Rh", "2a", 0, 0, 0], ["Ag", "2d", 0.5, 0, 0.5], ["Ag", "4e", 0.3081, 0.1094, 0.7592]], "relaxed_in": "r²SCAN", "starting_structure": "a calculated one from the Alexandria database"}, "ground_state": {"method": "r²SCAN", "program": "our DFT code", "energy_above_hull_meV_per_atom": 42, "magnetic_order": "ferromagnetic", "kind_of_order_is_decided_in_this_method": false}, "notes_on_the_results": {"notes": ["A run for this analysis departs from the ground state's: a moment differs by 0.44 μB. So one of the two isn't converged, or they are in different states. For that reason its figures, which follow, don't count as the crystal's values.", "Bader charges, in e, as each element's mean: Ba +1.00, Rh −1.87 and Ag −1.38.", "Where an element's atoms differ, their charges by site are: Ag1 −1.30 and Ag2 −1.41.", "The atoms' regions have mean volumes, in Å³, of: Ba 37.6, Rh 41.2 and Ag 50.4.", "The remaining notes are on the crystal's structure and ground state.", "The magnetic order is undecided, since no order with opposed spins was tried. DFT often gives a metal weak moments that the real one lacks, so this one's may not be real."]}, "run_times": {"this_property": ["Our DFT code, r²SCAN single point with Bader charges (20 atoms, 120 k-points, spin-polarised): 5.8 min on 16 vCPUs (Intel Xeon)."]}}